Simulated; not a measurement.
{"subject": "Diffusion of La along the Σ9 (114)[1-10] symmetric tilt boundary of Mo (bcc)", "series": ["Solutes and the host's own atoms diffusing along the Σ9 (114)[1-10] symmetric tilt boundary of Mo (bcc), in which the moving element changes", "Diffusion of La along grain boundaries of Mo (bcc), in which the boundary changes", "Diffusion of La along the Σ9 (114)[1-10] symmetric tilt boundary of metals, in which the host changes"], "method": "Plane-wave PAW r²SCAN, at a cutoff of 450 eV, with no spin–orbit coupling, zero-point energy, tunnelling or entropy. The periodic cell has 144 sites and one defect, 8.9 Å from its images. Its size is fixed, as are the atoms at its second boundary, 13.6 Å away. The perfect crystal's cell has 128 sites, and meshes that are about as dense. A learned potential proposed the defect's forms and the hops between them, some of several atoms at once, within about 4.5 Å of the boundary. An optimiser of ours then relaxed on r²SCAN's forces the forms that might be lowest, and the forms and saddles of the lowest routes, aiming at 0.03 eV/Å, on 5 k-points and with a Gaussian smearing of 0.25 eV. Those runs had no spin. It passed by those of the host's hops that the potential, corrected by the case's DFT results, put about 0.3 eV or more under their route's top. For some lesser hop it found only a path that stays under the route's top, and no saddle. Hops in which atoms pass from site to site in a ring round the cell were left out. Each relaxed hop was traced from end to end, in steps that move no atom by more than about 1 Å, so a short one may have no points but its ends and its top. No frequencies were calculated. Each energy is a single point on 24 k-points, with a search for lower electronic states, extrapolated from a smearing of 0.15 eV. There the program solves a few k-points and interpolates to the rest, and the search's trials take a coarser mesh. The other methods are such single points on r²SCAN's deciding structures, on 24 k-points, scaled to their own volume of Mo: PBEsol (300 eV, lengths × 0.9932) and RPBE (300 eV, lengths × 1.008). Lengths, charges and moments are r²SCAN's. A route is a chain of hops that carries La on without end, at least partly along the named direction, and its migration barrier is its highest point over that defect's lowest form. A guest and its vacancy or extra atom travel together, within about half the cell's width, so routes on which they part are left out. Each activation energy counts from the lowest state in its own cell, so where the boundary binds the mover it can have a higher one than the crystal and still carry more. An activation energy adds the cost of forming that defect from the lowest state of La in the same cell, with the host's atoms taken from or given to the perfect crystal.", "known_errors": "In random cases without a gap, a second search, twice as hard and on another potential, changed the easiest direction's value by 0.03 eV on average (2% of the mean value), and by over 0.1 eV in 4 of 32, and the other direction's by 0.02 eV on average (1% of the mean value), and by over 0.1 eV in 3 of 32. In tests, mostly of metals' grain boundaries, a new search in a cell of about twice the area changed the easiest direction's value by 0.15 eV on average (8% of the mean value), and by over 0.1 eV in 7 of 12, and the other direction's by 0.13 eV on average (6% of the mean value), and by over 0.1 eV in 3 of 11. One ordered boundary or interface at 0 K isn't a real one, which is more disordered and has many routes.", "lab_check": "This sort missed its lab check, of activation energies in metals. Differences between guests in one metal were off by 0.41 eV, or 148% of their measured size. Differences between metals' self-diffusion were off by 0.50 eV, or 54% of their measured size. Most guests' measurements are of the triple product, which includes segregation, and were compared with the route's top over the guest in the perfect crystal. The median of three of our higher-energy boundaries stood for a polycrystal. Each was taken in its easiest direction, though a real polycrystal needs the harder ones too.", "clean_boundary": {"method": "r²SCAN", "crystal": "bcc", "sigma": 9, "disorientation_deg": 38.94, "energy_J_m2": 2.092, "excess_volume_A": 0.28, "work_of_separation_J_m2": 4.62, "roomiest_hole_radius_A": 2.16, "roomiest_hole_radius_in_the_bulk_A": 1.76, "repeat_in_coincidence_cells": 1, "found_by": "A search of 4,079 trials on interatomic potentials, ranked by the learned PET-MAD, varied the grains' slide, the boundary's number of atoms and its repeat, at the crystal's composition. r²SCAN relaxed the lowest candidates, and this is the lowest of those that ended soundly, or the simplest that ties with it."}, "doubts": ["Some of these results are doubtful; see the notes after them."], "in_the_perfect_crystal": [{"defect": "La on a site", "searched": {"PET-MAD": {"starts": 5, "forms": 1}, "r²SCAN": {"forms": 1}}, "forms": [{"form": "A", "La": {"neighbours_A": {"Mo": [2.79, 2.79, 2.79, 2.79, 2.79, 2.79, 2.79, 2.79, 3.23, 3.23, 3.23, 3.23, 3.23, 3.23]}, "next_atom_beyond_those_A": 4.47, "Voronoi_volume_A3": 16.8, "from_the_nearest_Mo_site_A": 0.0, "Bader_charge_e": 0.42}, "over_the_lowest_form_eV": {"r²SCAN": 0.0}}], "lowest_form_over_the_lowest_state_of_La_here_eV": {"r²SCAN": 0.0, "PBEsol": 0.0, "RPBE": 0.0}}, {"defect": "La in place of Mo, with one Mo vacancy", "searched": {"PET-MAD": {"starts": 25, "forms": 6, "paths": 15}, "r²SCAN": {"forms": 2, "paths": 1}}, "forms": [{"form": "A", "La": {"neighbours_A": {"Mo": [2.77, 2.77, 2.78, 2.78, 2.78, 2.78]}, "next_atom_beyond_those_A": 3.44, "Voronoi_volume_A3": 21.0, "from_the_nearest_Mo_site_A": 1.36, "Bader_charge_e": 0.7}, "emptiest_Mo_site_before_it_was_emptied": {"neighbours_A": {"Mo": [2.73, 2.73, 2.73, 2.73, 2.73, 2.73, 2.73, 2.73, 3.15, 3.15, 3.15, 3.15, 3.15, 3.15]}, "next_atom_beyond_those_A": 4.46, "Voronoi_volume_A3": 15.6}, "nearest_atom_to_that_site_now_A": 1.37, "La_to_that_A": 1.37, "over_the_lowest_form_eV": {"r²SCAN": 0.0}}, {"form": "B", "La": {"neighbours_A": {"Mo": [2.77, 2.77, 2.79, 2.79, 2.8, 2.8, 2.82, 2.82, 3.21, 3.21, 3.23, 3.23, 3.25, 3.25]}, "next_atom_beyond_those_A": 4.44, "Voronoi_volume_A3": 16.8, "from_the_nearest_Mo_site_A": 0.05, "Bader_charge_e": 0.43}, "emptiest_Mo_site_before_it_was_emptied": {"neighbours_A": {"Mo": [2.73, 2.73, 2.73, 2.73, 2.73, 2.73, 2.73, 2.73, 3.15, 3.15, 3.15, 3.15, 3.15, 3.15]}, "next_atom_beyond_those_A": 4.46, "Voronoi_volume_A3": 15.6}, "nearest_atom_to_that_site_now_A": 2.67, "La_to_that_A": 4.41, "over_the_lowest_form_eV": {"r²SCAN": 1.47}}], "lowest_form_over_the_lowest_state_of_La_here_eV": {"r²SCAN": 1.51, "PBEsol": 1.65, "RPBE": 1.36}, "main_hops": [{"hop": 1, "between_forms": ["A", "B"], "atoms_that_move_A": [["Mo", 2.7], ["La", 1.32]], "La_at_the_top": {"neighbours_A": {"Mo": [2.75, 2.75, 2.76, 2.85, 2.88, 2.88, 2.97, 3.07, 3.13, 3.17, 3.17, 3.31, 3.31, 3.32]}, "next_atom_beyond_those_A": 4.27, "Voronoi_volume_A3": 17.8, "Bader_charge_e": 0.55}, "top_over_its_two_ends_eV": {"r²SCAN": [2.47, 1.01]}, "top_over_the_lowest_form_eV": {"r²SCAN": 2.47}}], "lowest_route_in_any_direction": {"hops_in_a_repeat": 4, "repeat_A": 3.15, "highest_hop": 1, "migration_barrier_eV": {"r²SCAN": 2.47, "PBEsol": 2.24, "RPBE": 2.2}}}, {"defect": "La as an interstitial, or on a site beside an interstitial Mo atom", "not_calculated": "The learned potential put this defect's forms, and any routes that it found, over 1 eV above another's."}], "at_the_boundary": [{"defect": "La on a site", "searched": {"PET-MAD": {"starts": 28, "forms": 13}, "r²SCAN": {"forms": 1}}, "forms": [{"form": "A", "La": {"height_A": 0.09, "neighbours_A": {"Mo": [2.72, 3.04, 3.1, 3.14, 3.15, 3.15, 3.15, 3.16, 3.16, 3.19, 3.23, 3.36, 3.36, 3.4, 3.4, 3.66, 3.66]}, "next_atom_beyond_those_A": 4.45, "Voronoi_volume_A3": 21.0, "from_the_nearest_Mo_site_A": 0.22, "Bader_charge_e": 0.98}, "over_the_lowest_form_eV": {"r²SCAN": 0.0}}], "lowest_form_over_the_lowest_state_of_La_here_eV": {"r²SCAN": 0.0, "PBEsol": 0.0, "RPBE": 0.0}}, {"defect": "La in place of Mo, with one Mo vacancy", "searched": {"PET-MAD": {"starts": 284, "forms": 250, "paths": 484}, "r²SCAN": {"forms": 47, "paths": 22, "further_tops_looked_at": 26}}, "forms": [{"form": "A", "La": {"height_A": 0.1, "neighbours_A": {"Mo": [3.06, 3.08, 3.18, 3.18, 3.18, 3.19, 3.19, 3.2, 3.2, 3.2, 3.3, 3.3, 3.31, 3.35]}, "next_atom_beyond_those_A": 3.74, "Voronoi_volume_A3": 22.8, "from_the_nearest_Mo_site_A": 0.39, "Bader_charge_e": 1.09}, "emptiest_Mo_site_before_it_was_emptied": {"height_A": 0.08, "neighbours_A": {"Mo": [2.55, 2.6, 2.64, 2.67, 2.67, 2.67, 2.67, 2.96, 2.97, 3.07, 3.07]}, "next_atom_beyond_those_A": 4.21, "Voronoi_volume_A3": 15.1}, "nearest_atom_to_that_site_now_A": 2.24, "La_to_that_A": 2.3, "over_the_lowest_form_eV": {"r²SCAN": 0.0}}, {"form": "B", "La": {"height_A": 0.26, "neighbours_A": {"Mo": [2.79, 2.99, 3.04, 3.09, 3.13, 3.13, 3.21, 3.25, 3.26, 3.33, 3.33, 3.35, 3.47, 3.52, 3.56]}, "next_atom_beyond_those_A": 3.79, "Voronoi_volume_A3": 22.6, "from_the_nearest_Mo_site_A": 0.21, "Bader_charge_e": 1.01}, "emptiest_Mo_site_before_it_was_emptied": {"height_A": 2.09, "neighbours_A": {"Mo": [2.6, 2.64, 2.72, 2.73, 2.73, 2.8, 2.89, 2.89, 3.12, 3.12, 3.16, 3.17, 3.17]}, "next_atom_beyond_those_A": 4.03, "Voronoi_volume_A3": 16.2}, "nearest_atom_to_that_site_now_A": 2.54, "La_to_that_A": 2.77, "over_the_lowest_form_eV": {"r²SCAN": 1.33}}, {"form": "C", "La": {"height_A": 0.05, "neighbours_A": {"Mo": [2.67, 3.06, 3.11, 3.12, 3.13, 3.15, 3.16, 3.17, 3.17, 3.2, 3.2, 3.33, 3.35, 3.36, 3.61, 3.7]}, "next_atom_beyond_those_A": 4.38, "Voronoi_volume_A3": 21.1, "from_the_nearest_Mo_site_A": 0.26, "Bader_charge_e": 0.93}, "emptiest_Mo_site_before_it_was_emptied": {"height_A": 1.26, "neighbours_A": {"Mo": [2.64, 2.64, 2.67, 2.67, 2.67, 2.67, 2.73, 3.07, 3.14, 3.19, 3.19, 3.38, 3.38]}, "next_atom_beyond_those_A": 4.15, "Voronoi_volume_A3": 16.3}, "nearest_atom_to_that_site_now_A": 2.45, "La_to_that_A": 3.22, "over_the_lowest_form_eV": {"r²SCAN": 1.47}}, {"form": "D", "La": {"height_A": 1.57, "neighbours_A": {"Mo": [2.56, 2.79, 3.05, 3.06, 3.13, 3.13, 3.13, 3.18, 3.21, 3.29]}, "next_atom_beyond_those_A": 3.39, "Voronoi_volume_A3": 20.5, "from_the_nearest_Mo_site_A": 0.6, "Bader_charge_e": 0.81}, "emptiest_Mo_site_before_it_was_emptied": {"height_A": 0.08, "neighbours_A": {"Mo": [2.55, 2.6, 2.64, 2.67, 2.67, 2.67, 2.67, 2.96, 2.97, 3.07, 3.07]}, "next_atom_beyond_those_A": 4.21, "Voronoi_volume_A3": 15.1}, "nearest_atom_to_that_site_now_A": 2.29, "La_to_that_A": 3.87, "over_the_lowest_form_eV": {"r²SCAN": 1.86}}, {"form": "E", "La": {"height_A": 0.7, "neighbours_A": {"Mo": [2.51, 2.74, 2.86, 2.97, 3.11, 3.17, 3.17, 3.21]}, "next_atom_beyond_those_A": 3.4, "Voronoi_volume_A3": 21.3, "from_the_nearest_Mo_site_A": 0.85, "Bader_charge_e": 0.77}, "emptiest_Mo_site_before_it_was_emptied": {"height_A": 0.08, "neighbours_A": {"Mo": [2.55, 2.6, 2.64, 2.67, 2.67, 2.67, 2.67, 2.96, 2.97, 3.07, 3.07]}, "next_atom_beyond_those_A": 4.21, "Voronoi_volume_A3": 15.1}, "nearest_atom_to_that_site_now_A": 1.95, "La_to_that_A": 1.95, "over_the_lowest_form_eV": {"r²SCAN": 2.07}}], "lowest_form_over_the_lowest_state_of_La_here_eV": {"r²SCAN": 0.83, "PBEsol": 0.87, "RPBE": 0.77}, "main_hops": [{"hop": 1, "between_forms": ["B", "D"], "atoms_that_move_A": [["Mo", 2.81], ["La", 2.45]], "La_at_the_top": {"height_A": 1.5, "neighbours_A": {"Mo": [2.55, 2.86, 3.12, 3.14, 3.19, 3.19, 3.25, 3.27, 3.28, 3.29, 3.32]}, "next_atom_beyond_those_A": 3.49, "Voronoi_volume_A3": 22.0, "Bader_charge_e": 0.93}, "top_over_its_two_ends_eV": {"r²SCAN": [1.28, 0.75]}, "top_over_the_lowest_form_eV": {"r²SCAN": 2.61}}, {"hop": 2, "between_forms": ["E", "C"], "atoms_that_move_A": [["Mo", 2.96], ["La", 2.5]], "La_at_the_top": {"height_A": 0.98, "neighbours_A": {"Mo": [2.64, 2.66, 2.72, 2.81, 2.84, 2.93, 3.08, 3.28, 3.31]}, "next_atom_beyond_those_A": 3.36, "Voronoi_volume_A3": 19.3, "Bader_charge_e": 0.51}, "top_over_its_two_ends_eV": {"r²SCAN": [2.04, 2.64]}, "top_over_the_lowest_form_eV": {"r²SCAN": 4.11}}], "lowest_route_along_[1-10]": {"hops_in_a_repeat": 8, "repeat_A": {"[1-10]": 4.46, "[22-1]": 0.0}, "highest_hop": 1, "migration_barrier_eV": {"r²SCAN": 2.61, "PBEsol": 2.62, "RPBE": 2.46}}, "lowest_route_along_[22-1]": {"hops_in_a_repeat": 9, "repeat_A": {"[1-10]": 2.23, "[22-1]": 4.73}, "highest_hop": 2, "migration_barrier_eV": {"r²SCAN": 4.11, "PBEsol": 4.06, "RPBE": 3.98}}}, {"defect": "La as an interstitial, or on a site beside an interstitial Mo atom", "searched": {"PET-MAD": {"starts": 189, "forms": 125, "paths": 876}, "r²SCAN": {"forms": 13, "paths": 7, "further_tops_looked_at": 33}}, "forms": [{"form": "A", "La": {"height_A": 0.08, "neighbours_A": {"Mo": [2.85, 3.11, 3.14, 3.18, 3.18, 3.18, 3.18, 3.19, 3.19, 3.25, 3.28, 3.28, 3.3, 3.41, 3.41, 3.42, 3.42, 3.74, 3.75]}, "next_atom_beyond_those_A": 4.73, "Voronoi_volume_A3": 21.3, "from_the_nearest_Mo_site_A": 0.23, "Bader_charge_e": 1.1}, "Mo_atom_farthest_off_a_site": {"height_A": 0.06, "neighbours_A": {"Mo": [2.36, 2.55, 2.58, 2.59, 2.77, 2.8, 2.8]}, "next_atom_beyond_those_A": 3.26, "Voronoi_volume_A3": 16.1, "from_the_nearest_Mo_site_A": 1.21}, "La_to_that_A": 3.28, "host_atoms_well_off_their_sites": 2, "over_the_lowest_form_eV": {"r²SCAN": 0.0}}, {"form": "B", "La": {"height_A": 0.1, "neighbours_A": {"Mo": [2.83, 3.11, 3.14, 3.17, 3.18, 3.18, 3.19, 3.19, 3.19, 3.27, 3.28, 3.28, 3.28, 3.39, 3.41, 3.42, 3.43, 3.73, 3.76]}, "next_atom_beyond_those_A": 4.73, "Voronoi_volume_A3": 21.2, "from_the_nearest_Mo_site_A": 0.21, "Bader_charge_e": 1.09}, "Mo_atom_farthest_off_a_site": {"height_A": 0.05, "neighbours_A": {"Mo": [2.36, 2.55, 2.58, 2.59, 2.77, 2.79, 2.8]}, "next_atom_beyond_those_A": 3.26, "Voronoi_volume_A3": 16.1, "from_the_nearest_Mo_site_A": 1.21}, "La_to_that_A": 3.28, "host_atoms_well_off_their_sites": 2, "over_the_lowest_form_eV": {"r²SCAN": 0.05}}, {"form": "C", "La": {"height_A": 1.0, "neighbours_A": {"Mo": [2.65, 2.7, 2.78, 2.89, 2.9, 2.9, 3.12, 3.25, 3.26, 3.34]}, "next_atom_beyond_those_A": 3.4, "Voronoi_volume_A3": 19.5, "from_the_nearest_Mo_site_A": 0.44, "Bader_charge_e": 0.61}, "Mo_atom_farthest_off_a_site": {"height_A": 1.16, "neighbours_A": {"Mo": [2.5, 2.52, 2.58, 2.63, 2.66, 2.66, 2.69]}, "next_atom_beyond_those_A": 2.98, "Voronoi_volume_A3": 15.4, "from_the_nearest_Mo_site_A": 1.4}, "La_to_that_A": 3.7, "host_atoms_well_off_their_sites": 2, "over_the_lowest_form_eV": {"r²SCAN": 2.23}}, {"form": "D", "La": {"height_A": 0.67, "neighbours_A": {"Mo": [2.4, 2.58, 2.73, 2.87, 2.88, 2.89, 3.09, 3.1, 3.14, 3.15, 3.18]}, "next_atom_beyond_those_A": 3.6, "Voronoi_volume_A3": 17.4, "from_the_nearest_Mo_site_A": 1.36, "Bader_charge_e": 0.38}, "host_atoms_well_off_their_sites": 1, "over_the_lowest_form_eV": {"r²SCAN": 3.24}}, {"form": "E", "La": {"height_A": 1.24, "neighbours_A": {"Mo": [2.47, 2.63, 2.65, 2.69, 2.69, 2.81, 2.81, 3.12, 3.13, 3.31, 3.31]}, "next_atom_beyond_those_A": 3.87, "Voronoi_volume_A3": 16.7, "from_the_nearest_Mo_site_A": 1.43, "Bader_charge_e": 0.2}, "host_atoms_well_off_their_sites": 1, "over_the_lowest_form_eV": {"r²SCAN": 3.48}}], "lowest_form_over_the_lowest_state_of_La_here_eV": {"r²SCAN": 1.01, "PBEsol": 0.93, "RPBE": 0.85}, "main_hops": [{"hop": 1, "between_forms": ["D", "A"], "atoms_that_move_A": [["Mo", 3.09], ["La", 2.46], ["Mo", 1.52], ["Mo", 1.13]], "La_at_the_top": {"height_A": 0.24, "neighbours_A": {"Mo": [2.47, 2.61, 2.64, 2.67, 2.79, 2.82, 2.89, 3.14]}, "next_atom_beyond_those_A": 3.32, "Voronoi_volume_A3": 17.5, "Bader_charge_e": 0.3}, "top_over_its_two_ends_eV": {"r²SCAN": [0.12, 3.36]}, "top_over_the_lowest_form_eV": {"r²SCAN": 3.36}}, {"hop": 2, "between_forms": ["C", "E"], "atoms_that_move_A": [["Mo", 3.21], ["La", 1.8], ["Mo", 1.31]], "La_at_the_top": {"height_A": 1.33, "neighbours_A": {"Mo": [2.48, 2.57, 2.68, 2.81, 2.89, 2.9, 2.94, 2.97, 3.05, 3.07]}, "next_atom_beyond_those_A": 3.44, "Voronoi_volume_A3": 17.1, "Bader_charge_e": 0.31}, "top_over_its_two_ends_eV": {"r²SCAN": [1.69, 0.44]}, "top_over_the_lowest_form_eV": {"r²SCAN": 3.92}}], "lowest_route_along_[1-10]": {"hops_in_a_repeat": 8, "repeat_A": {"[1-10]": 4.46, "[22-1]": 0.0}, "highest_hop": 1, "migration_barrier_eV": {"r²SCAN": 3.36, "PBEsol": 3.21, "RPBE": 3.42}}, "lowest_route_along_[22-1]": {"hops_in_a_repeat": 9, "repeat_A": {"[1-10]": 2.23, "[22-1]": 4.73}, "highest_hop": 2, "migration_barrier_eV": {"r²SCAN": 3.92, "PBEsol": 3.75, "RPBE": 3.88}}}], "result": {"in the perfect crystal": {"carried_in_r²SCAN_by": "La in place of Mo, with one Mo vacancy", "activation_energy_eV": {"r²SCAN": 3.99, "PBEsol": 3.89, "RPBE": 3.56}}, "along [1-10]": {"carried_in_r²SCAN_by": "La in place of Mo, with one Mo vacancy", "activation_energy_eV": {"r²SCAN": 3.44, "PBEsol": 3.49, "RPBE": 3.23}}, "along [22-1]": {"carried_in_r²SCAN_by": "La as an interstitial, or on a site beside an interstitial Mo atom", "activation_energy_eV": {"r²SCAN": 4.93, "PBEsol": 4.69, "RPBE": 4.73}}, "segregation_energy_eV_negative_if_bound": {"r²SCAN": -3.15, "PBEsol": -2.87, "RPBE": -2.98}, "easiest_top_over_the_lowest_state_in_the_perfect_crystal_eV": {"r²SCAN": 0.29, "PBEsol": 0.62, "RPBE": 0.25}, "easiest_direction_less_the_perfect_crystal_eV": {"r²SCAN": -0.54, "PBEsol": -0.4, "RPBE": -0.33}, "agreement": "The methods agree on the sign. In r²SCAN, PBEsol and RPBE the activation energy is lower along the boundary. They span 0.21 eV, or 39% of the largest.", "with_the_segregation_energy_counted": {"about": "That difference plus the segregation energy is the change in the activation energy of the flux of La, while it's dilute and in equilibrium with the perfect crystal. A strongly bound one soon fills its sites, and then gains less.", "easiest_direction_less_the_perfect_crystal_eV": {"r²SCAN": -3.69, "PBEsol": -3.27, "RPBE": -3.31}, "agreement": "The methods agree on the sign. In r²SCAN, PBEsol and RPBE that flux has a lower activation energy along the boundary. They span 0.42 eV, or 11% of the largest."}, "log10_rates": {"about": "The common logarithm of (kT/h) exp(−E/kT), per second, with that activation energy as E. The prefactor is assumed, and entropies and correlation are left out, so it may be off by a few powers of ten.", "at_100_C": {"easiest direction": {"r²SCAN": -33.6, "PBEsol": -34.2, "RPBE": -30.7, "spread": 3.5}, "perfect crystal": {"r²SCAN": -41.0, "PBEsol": -39.6, "RPBE": -35.2, "spread": 5.8}}, "at_400_C": {"easiest direction": {"r²SCAN": -12.6, "PBEsol": -13.0, "RPBE": -11.0, "spread": 2.0}, "perfect crystal": {"r²SCAN": -16.7, "PBEsol": -16.0, "RPBE": -13.5, "spread": 3.2}}}}, "structures": {"of": "La in place of Mo, with one Mo vacancy, at the boundary, relaxed in r²SCAN", "cell_A": [[8.9117, 0.0, 0.0], [0.0, 9.4523, 0.0], [0.0, 0.0, 27.2938]], "boundary_at_z_A": 13.65, "symbols": "Mo Mo Mo Mo Mo Mo Mo Mo Mo Mo Mo Mo Mo Mo Mo Mo Mo Mo Mo Mo Mo Mo Mo Mo Mo Mo Mo Mo Mo Mo Mo Mo Mo Mo Mo Mo Mo Mo Mo Mo Mo Mo Mo Mo Mo Mo Mo Mo Mo Mo Mo Mo Mo Mo Mo Mo Mo Mo Mo Mo Mo Mo Mo Mo Mo Mo Mo Mo Mo Mo Mo Mo Mo Mo Mo Mo Mo Mo Mo Mo Mo Mo Mo Mo Mo Mo Mo Mo Mo Mo Mo Mo Mo Mo Mo Mo Mo Mo Mo Mo Mo Mo Mo Mo Mo Mo Mo Mo Mo Mo Mo Mo Mo Mo Mo Mo Mo Mo Mo Mo Mo Mo Mo Mo Mo Mo Mo Mo Mo Mo Mo Mo Mo Mo Mo Mo Mo Mo Mo Mo Mo Mo La", "lowest_form_A": [[1.11, 3.7, 0.08], [1.11, 1.07, 0.3], [-1.11, 3.19, 1.47], [3.34, 0.53, 25.36], [-1.11, 3.08, 26.03], [5.57, 3.7, 0.08], [5.57, 1.07, 0.3], [3.34, 3.19, 1.47], [7.8, 0.53, 25.36], [3.34, 3.08, 26.03], [3.34, 8.43, 0.08], [3.34, 5.8, 0.3], [1.11, 7.92, 1.47], [5.57, 5.26, 25.36], [1.11, 7.8, 26.03], [7.8, 8.43, 0.08], [7.8, 5.8, 0.3], [5.57, 7.92, 1.47], [10.03, 5.26, 25.36], [5.57, 7.8, 26.03], [3.34, 0.62, 2.09], [1.12, 2.66, 2.87], [1.12, 0.06, 3.56], [3.34, 2.12, 4.35], [1.12, 4.25, 5.05], [1.12, 1.61, 5.83], [-1.11, 3.73, 6.53], [3.34, 1.08, 7.33], [1.11, 3.2, 8.02], [1.11, 0.56, 8.84], [-1.12, 2.68, 9.49], [3.34, 0.01, 10.31], [1.11, 2.09, 10.95], [-1.17, 4.19, 11.68], [3.38, 1.56, 12.36], [1.12, -0.53, 15.47], [3.37, 1.51, 15.12], [-1.17, 4.13, 15.8], [1.11, 2.04, 16.54], [1.11, 4.68, 17.22], [-1.12, 2.61, 18.0], [1.11, 0.49, 18.66], [1.11, 3.12, 19.47], [3.34, 1.0, 20.17], [-1.12, 3.64, 20.97], [1.11, 1.52, 21.66], [1.12, 4.15, 22.43], [3.34, 2.02, 23.15], [-1.11, 4.69, 23.94], [1.12, 2.56, 24.64], [7.8, 0.62, 2.09], [5.57, 2.66, 2.87], [5.57, 0.06, 3.56], [7.8, 2.12, 4.35], [5.57, 4.25, 5.05], [5.57, 1.61, 5.82], [3.34, 3.73, 6.53], [7.8, 1.08, 7.33], [5.57, 3.19, 8.03], [5.57, 0.56, 8.79], [3.35, 2.68, 9.49], [7.8, 0.0, 10.31], [5.57, 2.12, 10.98], [3.4, 4.18, 11.68], [7.76, 1.56, 12.36], [5.57, 1.0, 13.74], [5.56, 3.63, 13.77], [7.78, 1.51, 15.12], [3.4, 4.13, 15.8], [5.57, 2.06, 16.51], [5.57, 4.68, 17.19], [3.35, 2.61, 18.0], [5.57, 0.48, 18.7], [5.57, 3.11, 19.46], [7.8, 1.0, 20.17], [3.34, 3.64, 20.97], [5.57, 1.52, 21.68], [5.57, 4.15, 22.43], [7.8, 2.02, 23.15], [3.34, 4.69, 23.94], [5.57, 2.56, 24.64], [5.57, 5.35, 2.09], [3.34, 7.38, 2.86], [3.34, 4.78, 3.56], [5.57, 6.85, 4.35], [3.34, 8.97, 5.06], [3.34, 6.34, 5.82], [1.12, 8.45, 6.54], [5.57, 5.81, 7.33], [3.33, 7.93, 8.04], [3.33, 5.3, 8.78], [1.11, 7.42, 9.52], [5.57, 4.76, 10.3], [3.32, 6.89, 11.0], [1.11, 8.98, 12.07], [5.57, 6.37, 12.39], [3.36, 5.74, 13.74], [3.25, 8.43, 13.8], [5.57, 6.32, 15.1], [3.33, 6.83, 16.5], [3.34, 9.39, 17.18], [1.11, 7.35, 17.99], [3.33, 5.22, 18.72], [3.33, 7.85, 19.45], [5.57, 5.73, 20.16], [1.12, 8.37, 20.97], [3.34, 6.26, 21.68], [3.34, 8.88, 22.43], [5.57, 6.75, 23.14], [1.11, 9.41, 23.94], [3.34, 7.29, 24.65], [10.02, 5.35, 2.09], [7.8, 7.38, 2.86], [7.8, 4.78, 3.56], [10.03, 6.86, 4.36], [7.8, 8.97, 5.06], [7.8, 6.34, 5.82], [5.57, 8.45, 6.54], [10.02, 5.81, 7.32], [7.8, 7.93, 8.04], [7.81, 5.3, 8.78], [5.57, 7.4, 9.5], [10.02, 4.75, 10.27], [7.82, 6.89, 11.0], [5.57, 8.88, 11.72], [10.03, 6.39, 12.39], [7.78, 5.74, 13.74], [7.89, 8.43, 13.8], [10.03, 6.33, 15.12], [5.57, 8.83, 15.76], [7.81, 6.83, 16.5], [7.8, 9.39, 17.18], [5.57, 7.34, 18.0], [7.81, 5.22, 18.72], [7.8, 7.85, 19.45], [10.03, 5.73, 20.18], [5.57, 8.37, 20.96], [7.8, 6.26, 21.68], [7.8, 8.88, 22.43], [10.03, 6.76, 23.14], [5.57, 9.41, 23.94], [7.8, 7.29, 24.65], [1.12, 3.33, 13.74]], "top_of_the_easiest_route_A": [[1.11, 3.7, 0.08], [1.11, 1.07, 0.3], [-1.11, 3.19, 1.47], [3.34, 0.53, 25.36], [-1.11, 3.08, 26.03], [5.57, 3.7, 0.08], [5.57, 1.07, 0.3], [3.34, 3.19, 1.47], [7.8, 0.53, 25.36], [3.34, 3.08, 26.03], [3.34, 8.43, 0.08], [3.34, 5.8, 0.3], [1.11, 7.92, 1.47], [5.57, 5.26, 25.36], [1.11, 7.8, 26.03], [7.8, 8.43, 0.08], [7.8, 5.8, 0.3], [5.57, 7.92, 1.47], [10.03, 5.26, 25.36], [5.57, 7.8, 26.03], [3.34, 0.63, 2.08], [1.11, 2.66, 2.86], [1.1, 0.06, 3.55], [3.33, 2.13, 4.34], [1.1, 4.26, 5.04], [1.1, 1.62, 5.82], [-1.14, 3.74, 6.52], [3.32, 1.09, 7.3], [1.09, 3.2, 8.0], [1.08, 0.57, 8.81], [-1.16, 2.69, 9.48], [3.31, 0.02, 10.26], [1.07, 2.15, 10.94], [-1.16, 4.23, 11.67], [3.37, 1.56, 12.34], [1.42, 2.13, 13.74], [3.43, 1.52, 15.17], [1.2, 2.03, 16.62], [1.18, 4.68, 17.27], [-1.08, 2.54, 17.99], [1.16, 0.44, 18.73], [1.14, 3.1, 19.5], [3.36, 0.99, 20.2], [-1.1, 3.62, 20.97], [1.13, 1.51, 21.69], [1.13, 4.14, 22.44], [3.35, 2.02, 23.16], [-1.11, 4.68, 23.94], [1.12, 2.56, 24.65], [7.79, 0.63, 2.08], [5.56, 2.66, 2.86], [5.56, 0.06, 3.55], [7.79, 2.13, 4.34], [5.55, 4.26, 5.04], [5.55, 1.62, 5.81], [3.32, 3.74, 6.52], [7.78, 1.1, 7.3], [5.54, 3.21, 8.0], [5.54, 0.56, 8.78], [3.32, 2.68, 9.48], [7.78, 0.04, 10.28], [5.56, 2.16, 10.93], [3.28, 4.18, 11.71], [7.81, 1.68, 12.39], [5.63, 1.17, 13.78], [5.34, 3.74, 13.34], [8.02, 0.99, 15.04], [3.32, 4.11, 15.76], [5.61, 2.03, 16.56], [5.55, 4.67, 17.21], [3.38, 2.58, 18.02], [5.59, 0.46, 18.74], [5.59, 3.1, 19.48], [7.82, 1.0, 20.18], [3.36, 3.63, 20.98], [5.59, 1.52, 21.69], [5.58, 4.14, 22.44], [7.81, 2.02, 23.15], [3.35, 4.68, 23.94], [5.58, 2.55, 24.65], [5.56, 5.35, 2.08], [3.34, 7.39, 2.86], [3.33, 4.79, 3.55], [5.56, 6.86, 4.34], [3.32, 8.98, 5.04], [3.32, 6.35, 5.8], [1.09, 8.46, 6.53], [5.54, 5.82, 7.3], [3.31, 7.93, 8.02], [3.3, 5.3, 8.76], [1.08, 7.43, 9.5], [5.52, 4.78, 10.26], [3.27, 6.9, 10.98], [1.1, 8.98, 11.93], [5.47, 6.38, 12.37], [3.25, 5.77, 13.74], [3.26, 8.5, 13.54], [5.49, 6.32, 15.15], [1.2, 8.94, 15.59], [3.33, 6.83, 16.51], [3.39, 9.36, 17.25], [1.14, 7.31, 18.02], [3.36, 5.19, 18.7], [3.36, 7.81, 19.48], [5.6, 5.71, 20.19], [1.13, 8.36, 20.98], [3.36, 6.24, 21.68], [3.36, 8.86, 22.44], [5.58, 6.74, 23.16], [1.12, 9.4, 23.95], [3.35, 7.28, 24.65], [10.02, 5.35, 2.08], [7.79, 7.39, 2.85], [7.79, 4.79, 3.55], [10.01, 6.86, 4.34], [7.78, 8.98, 5.04], [7.78, 6.35, 5.8], [5.55, 8.46, 6.52], [10.0, 5.82, 7.29], [7.77, 7.94, 8.01], [7.77, 5.31, 8.75], [5.54, 7.42, 9.48], [9.98, 4.76, 10.23], [7.77, 6.91, 10.94], [5.54, 8.94, 11.75], [9.98, 6.35, 12.36], [7.69, 5.91, 13.68], [7.75, 8.41, 13.34], [10.03, 6.44, 15.12], [5.59, 8.84, 15.78], [7.82, 6.82, 16.51], [7.84, 9.33, 17.3], [5.59, 7.3, 18.02], [7.82, 5.18, 18.68], [7.82, 7.82, 19.48], [10.03, 5.71, 20.2], [5.59, 8.36, 20.98], [7.81, 6.23, 21.68], [7.81, 8.86, 22.44], [10.04, 6.74, 23.16], [5.58, 9.41, 23.94], [7.8, 7.28, 24.65], [-0.95, 3.85, 15.14]]}, "notes_on_the_results": {"doubts": ["For La as an interstitial, or on a site beside an interstitial Mo atom, at the boundary: its highest hop along [1-10] moves 4 atoms at once, by 8.2 Å in all, in a cell only 8.9 Å wide, so its barrier may depend on that width."]}, "run_times": ["search for forms and paths on the learned potential PET-MAD, 34 runs (127 to 145 atoms): 1 to 3,777 s each on 8 vCPUs (AMD EPYC 9755).", "search for forms and paths on the learned potential PET-MAD, 3 runs (143 to 145 atoms): 44 to 8,879 s each on 16 vCPUs (AMD EPYC 9755).", "force constants on the learned potential PET-MAD, from which DFT's optimiser starts, 27 runs (143 to 145 atoms): 47 to 397 s each on 8 vCPUs (AMD EPYC 9755).", "r²SCAN relaxations of forms, paths and saddles in the DFT code, 36 runs (143 to 145 atoms): 15 to 275 s each on one H100.", "r²SCAN single point, with a search for lower electronic states, in the DFT code, 19 runs (127 to 145 atoms): 33 to 64 s each on one H100.", "PBEsol stresses of the perfect crystal, for its lattice, in the DFT code (1 atoms): 5 s on 16 vCPUs (AMD EPYC).", "PBEsol single point, with a search for lower electronic states, in the DFT code, 11 runs (127 to 145 atoms): 21 to 38 s each on one H100.", "RPBE stresses of the perfect crystal, for its lattice, in the DFT code (1 atoms): 4 s on 16 vCPUs (AMD EPYC).", "RPBE single point, with a search for lower electronic states, in the DFT code, 11 runs (127 to 145 atoms): 20 to 37 s each on one H100.", "r²SCAN single point, with a search for lower electronic states, in the DFT code (144 atoms): 53 s on one H200.", "PBEsol single point, with a search for lower electronic states, in the DFT code (144 atoms): 33 s on one H200.", "RPBE single point, with a search for lower electronic states, in the DFT code (144 atoms): 27 s on one H200.", "r²SCAN relaxations of forms, paths and saddles in the DFT code, 4 runs (127 to 128 atoms): 589 to 1,581 s each on 8 vCPUs (AMD EPYC 9755).", "r²SCAN single point, with a search for lower electronic states, in the DFT code (128 atoms): 265 s on 16 vCPUs (AMD EPYC).", "PBEsol single point, with a search for lower electronic states, in the DFT code (128 atoms): 143 s on 16 vCPUs (AMD EPYC).", "RPBE single point, with a search for lower electronic states, in the DFT code (128 atoms): 108 s on 16 vCPUs (AMD EPYC)."]}